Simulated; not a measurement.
{"formula": "La2SiO5", "space_group": "P2_1/c", "property": "orbital make-up of the electronic states", "method": {"name": "r²SCAN, with Löwdin's projections of the states", "program": "our DFT code", "known_error": "In our tests on 61 crystals, our DFT code and VASP agreed within 0.05 eV on a centre and 1 point on a share nine times in ten, but another choice of orbitals often changes a share by 10 to 60% of itself, and typically moves a centre by 0.1 eV, or by 0.3 for an early metal's d and 0.7 for a metal's p."}, "notes": ["Our DFT code projects the states on free atoms' orbitals, made orthogonal by Löwdin's method, and our own script averages over energy, so counts and shares are approximate.", "A shell's centre is the mean energy of the middle 80% of its filled states, over all its element's atoms, and its marks are the means around their 10% and 90% points. Its count includes its share of the bonds, so a formally empty shell has one too.", "What a shell has below the lowest energy that is counted, as in the 2s bands of N, O and F, is left out, so its count can be short.", "Energies are from the valence-band top, and states are counted down to −12 eV. A shell may have gaps between its marks, so its centre is a mean and needn't be a level. Weight in a distant band can pull a mark far out, and the centre too.", "The shares of the highest filled and the lowest empty state are means over any states that are degenerate with them. Those within 0.3 eV can differ, since a flatter band nearby can outweigh that state.", "The rest of the states lies in shells that aren't named, such as most elements' outer s, or in no orbital, as between the atoms. Most metals' empty p shells aren't projected on, so their neighbours' counts and shares take in part of that weight.", "The d shell of La is wide enough to take in part of the neighbours' states, so its weight in the filled states can be too high.", "The f shell of La is empty in the free atom, so its count is mixed in from other states, and its weight in the filled states depends much on the projection.", "r²SCAN puts the empty f levels of La too low, so their share of the lowest empty states can be too high.", "The remaining notes are on the crystal's structure and ground state.", "The gap in r²SCAN is typically 20 to 30% too narrow, by our tests."], "caution": "The crystal's structure or ground state is in some doubt; see the notes after the results.", "structure": {"cell": {"a": 9.306, "b": 7.591, "c": 7.023, "beta": 108.85}, "sites": [["La", "4e", 0.0106, 0.125, 0.233], ["La", "4e", 0.3895, 0.1566, 0.0946], ["Si", "4e", 0.299, 0.5756, 0.0421], ["O", "4e", 0.112, 0.1269, 0.9531], ["O", "4e", 0.1207, 0.6314, 0.9945], ["O", "4e", 0.2916, 0.0724, 0.3674], ["O", "4e", 0.3656, 0.0371, 0.7514], ["O", "4e", 0.4087, 0.7414, 0.053]], "relaxed_in": "r²SCAN", "starting_structure": "a calculated one from the Materials Project"}, "values": {"filled_shells": {"La 5d": {"electrons_per_atom": 1.1, "centre_eV": -2.24, "lower_mark_eV": -4.3, "upper_mark_eV": -0.7}, "La 4f": {"electrons_per_atom": 0.2, "centre_eV": -1.24, "lower_mark_eV": -3.5, "upper_mark_eV": -0.3}, "Si 3p": {"electrons_per_atom": 0.9, "centre_eV": -3.74, "lower_mark_eV": -4.3, "upper_mark_eV": -2.3}, "O 2p": {"electrons_per_atom": 4.9, "centre_eV": -1.91, "lower_mark_eV": -4.3, "upper_mark_eV": -0.5}}, "shares_within_0.3_eV_of_the_valence_band_top_percent": {"O 2p": 89, "La 4f": 3, "La 5d": 3, "the rest": 5}, "shares_within_0.3_eV_of_the_conduction_band_bottom_percent": {"La 4f": 68, "La 5d": 26, "O 2p": 3, "Si 3p": 1, "the rest": 3}, "shares_of_the_highest_filled_state_percent": {"O 2p": 89, "La 4f": 3, "La 5d": 2, "the rest": 6}, "shares_of_the_lowest_empty_state_percent": {"La 5d": 38, "La 4f": 30, "O 2p": 4, "Si 3p": 1, "the rest": 26}}, "ground_state": {"method": "r²SCAN", "program": "our DFT code", "energy_above_hull_meV_per_atom": 0, "magnetic_order": "none"}, "notes_on_the_results": {"notes": ["The remaining notes are on the crystal's structure and ground state.", "Learned potentials relaxed some other structures of this formula and put them higher, and DFT didn't calculate them, so one may still be lower."]}, "run_times": {"this_property": ["Our DFT code, r²SCAN single point with density of states (32 atoms, 48 k-points, 504-point k-mesh for the density of states): 94 s on 16 vCPUs (AMD EPYC)."]}}